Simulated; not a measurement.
{"series": "Al(C2H5)2(dmap)* → Al(C2H5)2* + dmap* (dmap is 1-dimethylamino-2-propoxide, C5H12NO), on the clean faces of conductors", "what_changes": "the face", "about": "These values are gathered from the members' own records, and the series may have further members that aren't given here. A pair of members is compared in the methods that have both. The methods disagree on it if two put it in opposite orders, each by more than any stated margin, and it's otherwise too close to tell if one is within that margin. Signs are counted likewise. A percentage is null where the mean size is within the margin. Agreement between methods doesn't show that they're right.", "quantities": [{"quantity": "the reaction's energy, in eV", "methods_and_checks": ["Plane-wave PAW DFT. rev-vdW-DF2 made the structures and vibrations, from starts that learned potentials proposed, and r²SCAN+rVV10, optB88-vdW and RPBE are single points on those structures. optB88-vdW is close kin to rev-vdW-DF2, so their agreement shows little, and RPBE has no dispersion, so it binds large fragments too weakly. A star marks what is adsorbed. Each fragment is alone in its cell on a clean face, where a film that grows is crowded and rough. Energies are electronic, with no zero-point energy unless they say so. Against 9 binding energies of H, O and small molecules on Ru, Rh and Ir, derived from measurements, the mean absolute error was 0.33 eV (29% of the mean size) in rev-vdW-DF2, 0.49 (43%) in r²SCAN+rVV10, 0.33 (29%) in optB88-vdW and 0.29 (25%) in RPBE. In rev-vdW-DF2, all of them were too strong. RPBE's error is mostly that of NH₃ and two alkanes, which it binds too weakly or not at all. In rev-vdW-DF2, 7 differences between them of over 0.2 eV (0.61 on average) were 25% off, and 100% had the right sign. So rev-vdW-DF2 missed our pass mark (0.2 eV and 25%, with differences under 50% off and 85% right in sign). Trends between faces are barely tested. No measured case had a halogen, a precursor or a large ligand, or was on Mo or a compound. In all 26 whole reactions that were checked against tabulated enthalpies (of metal halides, carbonyls and RuO₄), all four methods put the way from the gaseous precursor to the film too far uphill, by a mean 1.6 to 1.9 eV a molecule (47% to 57% of the mean size). Their spread doesn't show this error, and how it's shared among the steps is unknown."], "members": [{"member": "NiAl(100)", "rev-vdW-DF2": -0.24, "r²SCAN+rVV10": -0.23, "optB88-vdW": -0.17, "RPBE": -0.55}, {"member": "NiAl(110)", "rev-vdW-DF2": 0.48, "r²SCAN+rVV10": 0.46, "optB88-vdW": 0.55, "RPBE": 0.23}, {"member": "Ni₂Al₃(10-11)", "rev-vdW-DF2": -0.16, "r²SCAN+rVV10": -0.23, "optB88-vdW": -0.08, "RPBE": -0.37}, {"member": "η₂-CuAl(001)", "rev-vdW-DF2": 0.33, "r²SCAN+rVV10": 0.53, "optB88-vdW": 0.35, "RPBE": 0.14}, {"member": "θ-CuAl₂(001)", "rev-vdW-DF2": 0.25, "r²SCAN+rVV10": 0.04, "optB88-vdW": 0.37, "RPBE": 0.16}, {"member": "θ-CuAl₂(101)", "rev-vdW-DF2": 0.19, "r²SCAN+rVV10": 0.23, "optB88-vdW": 0.19, "RPBE": 0.07}], "agreement": {"margin": 0.05, "all methods but RPBE": {"on_each_member's_sign": {"agree": 5, "disagree": 0, "too_close_to_tell": 1}, "on_each_pair's_order": {"agree": 11, "disagree": 2, "too_close_to_tell": 2}}, "all methods": {"on_each_member's_sign": {"agree": 5, "disagree": 0, "too_close_to_tell": 1}, "on_each_pair's_order": {"agree": 11, "disagree": 2, "too_close_to_tell": 2}}, "r²SCAN+rVV10 against rev-vdW-DF2": {"on_each_member's_sign": {"agree": 5, "disagree": 0, "too_close_to_tell": 1}, "on_each_pair's_order": {"agree": 12, "disagree": 2, "too_close_to_tell": 1}, "mean_difference": -0.00833, "mean_absolute_difference_as_percent_of_the_mean_size": 33.3, "mean_absolute_difference_in_changes_between_members_as_percent_of_their_mean_size": 47.0}, "optB88-vdW against rev-vdW-DF2": {"on_each_member's_sign": {"agree": 6, "disagree": 0}, "on_each_pair's_order": {"agree": 14, "disagree": 0, "too_close_to_tell": 1}, "mean_difference": 0.06, "mean_absolute_difference_as_percent_of_the_mean_size": 21.8, "mean_absolute_difference_in_changes_between_members_as_percent_of_their_mean_size": 15.2}, "RPBE against rev-vdW-DF2": {"on_each_member's_sign": {"agree": 6, "disagree": 0}, "on_each_pair's_order": {"agree": 14, "disagree": 0, "too_close_to_tell": 1}, "mean_difference": -0.195, "mean_absolute_difference_as_percent_of_the_mean_size": 70.9, "mean_absolute_difference_in_changes_between_members_as_percent_of_their_mean_size": 29.4}}}, {"quantity": "the barrier, as the rise from the reactants to the highest of them, the top and the products, in eV", "methods_and_checks": ["Plane-wave PAW DFT. rev-vdW-DF2 made the structures and vibrations, from starts that learned potentials proposed, and r²SCAN+rVV10, optB88-vdW and RPBE are single points on those structures. optB88-vdW is close kin to rev-vdW-DF2, so their agreement shows little, and RPBE has no dispersion, so it binds large fragments too weakly. A star marks what is adsorbed. Each fragment is alone in its cell on a clean face, where a film that grows is crowded and rough. Energies are electronic, with no zero-point energy unless they say so. Against 15 barriers of small molecules on Ru, Rh, Ir and NiAl, derived from measurements (three are those of functionals that match molecular beams, one of them RPBE), the mean absolute error was 0.41 eV (46% of the mean size) in rev-vdW-DF2, 0.50 (55%) in r²SCAN+rVV10, 0.35 (39%) in optB88-vdW and 0.16 (18%) in RPBE. On average rev-vdW-DF2 put the 7 from the gas 0.56 eV (77%) too low, the 5 splittings on the surface 0.29 eV (31%) too low and the 3 recombinations 0.28 eV (22%) too high. In rev-vdW-DF2, 29 differences between them of over 0.2 eV (0.87 on average) were 58% off, and 86% had the right sign. So rev-vdW-DF2 missed our pass mark (0.2 eV and 25%, with differences under 50% off and 85% right in sign). RPBE met it. Trends between faces are barely tested. No measured case had a halogen, a precursor or a large ligand, or was on Mo or a silicide. In all 26 whole reactions that were checked against tabulated enthalpies (of metal halides, carbonyls and RuO₄), all four methods put the way from the gaseous precursor to the film too far uphill, by a mean 1.6 to 1.9 eV a molecule (47% to 57% of the mean size). Their spread doesn't show this error, and how it's shared among the steps is unknown."], "members": [{"member": "NiAl(100)", "rev-vdW-DF2": 0.39, "r²SCAN+rVV10": 0.46, "optB88-vdW": 0.4, "RPBE": 0.26}, {"member": "NiAl(110)", "rev-vdW-DF2": 0.81, "r²SCAN+rVV10": 0.9, "optB88-vdW": 0.83, "RPBE": 0.55}, {"member": "Ni₂Al₃(10-11)", "rev-vdW-DF2": 0.52, "r²SCAN+rVV10": 0.6, "optB88-vdW": 0.53, "RPBE": 0.34}, {"member": "η₂-CuAl(001)", "note": "In DFT a rough band between a minimum of the reactants and one of the products showed no saddle above both, so the top is the highest minimum on it.", "rev-vdW-DF2": 0.89, "r²SCAN+rVV10": 0.99, "optB88-vdW": 0.88, "RPBE": 0.71}, {"member": "θ-CuAl₂(001)", "note": "On the lowest proposed path DFT found no saddle, and its products relaxed straight back to the reactants. The path may rise further, so the barrier is a lower bound for it.", "rev-vdW-DF2": 0.65, "r²SCAN+rVV10": 0.83, "optB88-vdW": 0.64, "RPBE": 0.46}, {"member": "θ-CuAl₂(101)", "rev-vdW-DF2": 0.69, "r²SCAN+rVV10": 0.83, "optB88-vdW": 0.69, "RPBE": 0.75}], "agreement": {"margin": 0.05, "all methods but RPBE": {"on_each_member's_sign": {"agree": 6, "disagree": 0}, "on_each_pair's_order": {"agree": 13, "disagree": 0, "too_close_to_tell": 2}}, "all methods": {"on_each_member's_sign": {"agree": 6, "disagree": 0}, "on_each_pair's_order": {"agree": 11, "disagree": 1, "too_close_to_tell": 3}}, "r²SCAN+rVV10 against rev-vdW-DF2": {"on_each_member's_sign": {"agree": 6, "disagree": 0}, "on_each_pair's_order": {"agree": 14, "disagree": 0, "too_close_to_tell": 1}, "mean_difference": 0.11, "mean_absolute_difference_as_percent_of_the_mean_size": 16.7, "mean_absolute_difference_in_changes_between_members_as_percent_of_their_mean_size": 21.7}, "optB88-vdW against rev-vdW-DF2": {"on_each_member's_sign": {"agree": 6, "disagree": 0}, "on_each_pair's_order": {"agree": 13, "disagree": 0, "too_close_to_tell": 2}, "mean_difference": 0.00333, "mean_absolute_difference_as_percent_of_the_mean_size": 1.5, "mean_absolute_difference_in_changes_between_members_as_percent_of_their_mean_size": 6.5}, "RPBE against rev-vdW-DF2": {"on_each_member's_sign": {"agree": 6, "disagree": 0}, "on_each_pair's_order": {"agree": 12, "disagree": 1, "too_close_to_tell": 2}, "mean_difference": -0.147, "mean_absolute_difference_as_percent_of_the_mean_size": 25.3, "mean_absolute_difference_in_changes_between_members_as_percent_of_their_mean_size": 52.2}}}]}